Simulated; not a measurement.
{"formula": "Ag7TaS6", "space_group": "Pc", "property": "point defect", "of": {"defect": "Cl on S's site", "site": ["S", "2a", 0.9391, 0.2471, 0.3629]}, "method": {"name": "HSE06 supercell at one k-point, with the atoms held where r²SCAN left them after a search in PBEsol, and corrected for its size", "program": "VASP 6.6.1, with our DFT code for the band gap and the permittivities, and pydefect 0.10.1 for the correction"}, "notes": ["VASP then ran HSE06 on four of the defect's structures and on the perfect cell, with the atoms held. Those are the states that were stable in r²SCAN or might become so, and the hybrid hasn't tested any other charge. The valence-band top is the perfect cell's highest level, moved by r²SCAN's step from its k-point to the true top, and the gap of 1.7 eV is HSE06's by our DFT code. These values leave out spin–orbit coupling, which hardly changes the ground state's gap.", "Only the nearest neighbours are listed, so longer bonds may be left out.", "A shallow level's depth isn't the hybrid's own, since the model takes its mass and permittivity from the study in r²SCAN.", "The remaining notes are on the crystal's structure and ground state.", "r²SCAN puts Cu's and Ag's filled d levels too high, so such a compound's gap is typically 0.6 to 1.1 eV too narrow, and can close."], "caution": "The crystal's structure or ground state is in some doubt; see the notes after the results.", "structure": {"cell": {"a": 7.75, "b": 7.264, "c": 13.249, "beta": 126.58}, "sites": [["Ag", "2a", 0, 0.0147, 0], ["Ag", "2a", 0.0302, 0.4277, 0.9606], ["Ag", "2a", 0.2802, 0.4695, 0.7588], ["Ag", "2a", 0.4436, 0.1406, 0.9361], ["Ag", "2a", 0.6183, 0.2134, 0.7972], ["Ag", "2a", 0.8293, 0.344, 0.5662], ["Ag", "2a", 0.9599, 0.0347, 0.1987], ["Ta", "2a", 0.5727, 0.2479, 0.2615], ["S", "2a", 0.4624, 0.2341, 0.3892], ["S", "2a", 0.4212, 0.0115, 0.1198], ["S", "2a", 0.443, 0.4931, 0.6381], ["S", "2a", 0.8188, 0.273, 0.0325], ["S", "2a", 0.9391, 0.2471, 0.3629], ["S", "2a", 1.0669, 0.2691, 0.7964]], "relaxed_in": "r²SCAN", "starting_structure": "a measured one from the Crystallography Open Database"}, "values": {"host_band_gap_eV": 1.69, "stable_charges": [1, 0], "transition_levels": [{"charges": "+1/0", "above_valence_band_eV": 1.67, "below_conduction_band_eV": 0.02, "kind": "shallow donor"}]}, "ground_state": {"method": "r²SCAN", "program": "our DFT code", "energy_above_hull_meV_per_atom": 8, "magnetic_order": "none"}, "notes_on_the_results": {"notes": ["Charges from +1 to −1 were calculated, in a supercell of 56 atoms whose images lie 10.6 Å apart. There, at one mean-value k-point, away from Γ, VASP relaxed 14 defect structures with PBEsol, and then, with r²SCAN, the best at each charge that the defect held. A relaxation stops, often at its first step in the second functional, once it is predicted to gain under 4 meV more in the first or 8 meV in the second, and that gain is counted. One that runs out of steps may have up to 50 meV left. The size correction (after Kumagai and Oba) uses a static permittivity taken as 12.2 to 17.5 by axis. In our DFT code's perturbation theory with r²SCAN a polar vibration is too near zero in frequency to fix the permittivity, and that vibration is taken as real and very soft. Of two sites it is on the one that is lowest at a charge of +1, by 0.08 eV in PBEsol. Its other charges were started only there, and on another site its levels may differ. Of the six sites that S has, only three were calculated.", "As the Fermi level rises through the gap, the defect's charge goes from +1 to 0. (+1/0) is shallow: no deeper state of its electron was found, and a hydrogen-like model with a calculated band mass of 0.3 free-electron masses binds it by roughly 0.021 eV. No negative state was found to be stable in the gap (though the crossing (+1/−1) lies only 0.14 eV inside the conduction band).", "Counting from the valence-band top, the study from r²SCAN's energies, in the same gap, has (+1/0) shallow, about 0.021 eV from the conduction-band bottom by a hydrogen-like model.", "At a charge of +1, it has 1 Ta at 2.31 Å, where S had 1 Ta at 2.31 Å and 3 Ag at 2.47 to 2.75 Å (of which 3 Ag are now 2.96 to 3.24 Å away), and 2 Ag atoms have moved 0.8 to 1.0 Å away from the defect's site.", "It didn't settle on every site, so a lower one may have been missed. At a charge of −1 the extra electrons spread widely from each of the search's usual starting structures that settled in PBEsol, whose conduction band lies too low. So four distorted starting structures were relaxed again at a k-point where that band lies 0.39 eV higher. The lowest structure that kept those electrons localised was relaxed in r²SCAN at the usual k-point, and kept them there too.", "The remaining notes are on the crystal's structure and ground state.", "The crystal's relaxation moved far from the starting structure.", "Learned potentials relaxed some other structures of this formula and put them higher, and DFT didn't calculate them, so one may still be lower."], "on_the_method": {"known_error": "Twenty donors' levels were 0.13 eV from measured ones on average, but the eight deeper than 0.1 eV were 0.3 off and the worst 1.2."}}, "run_times": {"this_property": ["Our DFT code, r²SCAN single point (28 atoms, 18 k-points): 32 s on 4 vCPUs (AMD EPYC).", "Our DFT code, HSE06 single point with band energies (28 atoms, 24 k-points, bands at 3 k-points): 7.0 min on 32 vCPUs (AMD EPYC).", "Our DFT code, r²SCAN single point with band energies (28 atoms, 32 k-points, bands at 4 k-points): 16 s on 16 vCPUs (AMD EPYC).", "Our DFT code, r²SCAN DFPT Γ-point phonons, permittivity and Born charges with their ground state (28 atoms, 36 k-points, further k-points of its own for the field's response): 8.7 min on 16 vCPUs (AMD EPYC).", "Our DFT code, r²SCAN DFPT Γ-point phonons with their ground state (28 atoms, 150 k-points): 22 min on 16 vCPUs (AMD EPYC).", "pydefect, finite-size charge corrections, 17 runs: 2 to 4 s each on 4 vCPUs (AMD EPYC), summing to 51 s.", "Its runs, timed or not, include those on the perfect crystal, and the semilocal search for the defect's structures."]}}